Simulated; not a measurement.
{"formula": "(NH4)3KCu2Cl8·4H2O", "space_group": "P-4", "property": "Bader charges", "method": {"name": "r²SCAN+U+rVV10 (U = 3 eV on Cu), with Bader's analysis of the density", "program": "our DFT code", "known_error": "In our tests on over 100 crystals, our DFT code's and VASP's mean charges of an element differed by 0.01 e in the median, and by about 0.3 e at most, in perchlorates, where our DFT code's match a calculation with all the electrons."}, "notes": ["Sites are numbered by element in the order of the structure's list, and are given only where an element's atoms differ by 0.05 e or more.", "A Bader charge is not an oxidation state: in a salt it's usually smaller, and in an alloy it also counts how the atoms share the space.", "Our own script averages the atoms' charges, and gives any maximum of the density on a bond between two like atoms of a non-metal or metalloid to those atoms.", "The remaining notes are on the crystal's structure and ground state.", "In our tests on ten oxides and oxychlorides of divalent Cu, the gap in r²SCAN with a U missed measured ones by 0.4 eV on average, and was from 1.0 too narrow to 0.4 too wide.", "r²SCAN+U+rVV10 can choose the wrong magnetic order, or give one to a crystal that really has none."], "caution": "The crystal's structure or ground state is in some doubt; see the notes after the results.", "values": {"mean_charges_e": {"K": 0.87, "Cu": 1.18, "O": -1.23, "N": -1.15, "H": 0.54, "Cl": -0.71}, "charges_of_unlike_sites_e": {"H1": 0.49, "H2": 0.62, "H3": 0.62, "H4": 0.49, "H5": 0.49, "Cl1": -0.68, "Cl2": -0.75}, "mean_basin_volumes_Å3": {"K": 20.9, "Cu": 10.4, "O": 16.6, "N": 14.6, "H": 2.4, "Cl": 29.7}}, "structure": {"cell": {"a": 7.449, "c": 7.886}, "sites": [["K", "1a", 0, 0, 0], ["Cu", "2g", 0, 0.5, 0.2474], ["O", "2g", 0, 0.5, 0.0007], ["O", "2g", 0, 0.5, 0.4946], ["N", "1b", 0, 0, 0.5], ["N", "1c", 0.5, 0.5, 0], ["N", "1d", 0.5, 0.5, 0.5], ["H", "4h", 0.0786, 0.081, 0.5752], ["H", "4h", 0.0751, 0.4242, 0.5668], ["H", "4h", 0.0762, 0.4252, 0.9284], ["H", "4h", 0.4178, 0.4226, 0.5752], ["H", "4h", 0.4186, 0.4218, 0.9248], ["Cl", "4h", 0.2126, 0.281, 0.2462], ["Cl", "4h", 0.2246, 0.2743, 0.7498]], "relaxed_in": "r²SCAN+U+rVV10 (U = 3 eV on Cu)", "starting_structure": "a calculated one from the Materials Project"}, "ground_state": {"method": "r²SCAN+U+rVV10", "program": "our DFT code", "energy_above_hull_meV_per_atom": 3, "magnetic_order": "ferromagnetic", "kind_of_order_is_decided_in_this_method": false}, "notes_on_the_results": {"notes": ["The remaining notes are on the crystal's structure and ground state.", "The magnetic order is undecided, since the lowest states are too close to rank with confidence.", "The gap depends on the order: in r²SCAN+U+rVV10 and on the same k-points, another state, with opposed spins and no net moment, has a gap that is 0.10 eV wider."]}, "run_times": {"this_property": ["Our DFT code, r²SCAN+U+rVV10 single point with Bader charges (38 atoms, 128 k-points, spin-polarised): 2.5 min on 16 vCPUs (Intel Xeon)."]}}